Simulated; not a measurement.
{"material": "PdGa on AlAs(110)", "family": "metallic compounds on III–V and II–VI semiconductors", "design": {"semiconductor": "AlAs", "face": "(110)", "contact": "PdGa"}, "name": "PdGa on AlAs(110)", "semiconductor": "AlAs", "semiconductor_face": "(110)", "contact": "PdGa", "contact_structure": "relaxed from COD 8103055", "contact_space_group": "P2_13", "spin": "none, so any magnetic order is left out", "terminating_element": null, "segregated_element": null, "method": "Periodic cells of alternating semiconductor and contact, each with two interfaces and its own orientation of the contact, which takes the strain. The learned potential PET-MAD chose each cell's endings and arrangement. Our DFT code then relaxed all but the semiconductor's middle in r²SCAN (PAW, 480 eV). A barrier joins r²SCAN's Fermi level to the bulk's HSE06 band edges through the electrostatic potential in that middle, with spin–orbit coupling in the valence edge. It and the interface energy are means of the cell's two interfaces. The interface energy is against the bulk semiconductor and the strained contact, whose strain energy is the learned potential's, at the chemical potentials given, which are in the middle of any range that is left free, and against the pure element for any added atoms. That with no reservoir has each cell at the potentials that favour it least, of those that the two crystals allow. A relaxation has settled once its forces are under 0.12 eV/Å and the next step promises under 0.03 eV, or once they are under 0.35 eV/Å and two steps have gained under 0.03 eV.", "check_against_measurements": {"summary": "This method failed its comparison with measurements on such contacts. Against 47 published barriers of cleanly laid contacts on III–V crystals, nearly all pure metals and two on an antimony-covered face, it was 0.30 eV off (root mean square), and 0.19 eV too low on average. The difference between two contacts on one crystal was 0.22 eV off, which is worse than the 0.17 eV of predicting none, though the difference between two semiconductors under one metal did beat that. These compounds, the ordered alloys and interface energies are unchecked. So these values are this method's, and aren't known to be a real contact's.", "properties": {}}, "notes": ["arsenic's chemical potential is against its layers as r²SCAN relaxed them, which lie much further apart than in grey arsenic", "every interface is clean and at 0 K; the search lets the outer 3 to 4 Å of each crystal mix, which for a reactive metal can take up most or all of the contact, as that may be only 11 Å thick", "the search is short and can miss the lowest arrangement, and the barriers have no image lowering or band bending", "the k-mesh is shifted to leave out the zone's centre, so states at a band's very edge aren't sampled; a negative barrier means that the Fermi level lies in the band, and its size is rough", "VASP supplied the band edges' small steps from the k-mesh to the true extrema, and the spin–orbit shift"], "caution": "Some of these results are doubtful; see the notes after them.", "electron_barrier_eV": 0.99, "hole_barrier_eV": 1.0, "hse06_band_gap_eV": 1.99, "interface_energy_J_per_m2": 0.99, "interface_energy_with_no_reservoir_J_per_m2": 1.56, "values_are": "means over the cells", "cells_without_a_result": 0, "barrier_standard_error_eV": 0.1, "barrier_standard_error_is": "from the 0.14 eV by which such a contact's cells usually scatter", "chemical_potentials_against_the_elements_eV": {"Al": -0.63, "As": -0.63, "Pd": -0.66, "Ga": -0.66}, "cells": [{"contact_face": "(110)", "contact_strains_percent": [0.2, 0.2], "area_angstrom2": 68.4, "formula": "Al43As41Ga27Pd32", "electron_barrier_eV": 0.98, "hole_barrier_eV": 1.01, "interface_energy_J_per_m2": 0.96, "rough_electron_barriers_at_the_semiconductors_upper_and_lower_faces_from_the_field_in_its_middle_eV": [1.1, 0.86], "k_mesh": [4, 4, 1], "largest_force_eV_per_angstrom": 0.063, "relaxation_settled": true, "thickest_mixed_layer_angstrom": 1.6, "contact_atoms": 59, "contact_atoms_over_3.6_angstrom_from_the_semiconductors": 32, "structure_from_the_learned_potential": {"lattice_angstrom": [[4.014, 5.676, 0.0], [-8.028, 5.676, 0.0], [-1.912, 0.887, 40.636]], "species": ["Ga", "Ga", "Pd", "Ga", "Ga", "Pd", "Pd", "Pd", "Pd", "Pd", "Al", "Ga", "Pd", "Pd", "Al", "As", "Al", "As", "Ga", "As", "As", "Al", "Al", "As", "As", "Al", "As", "Al", "As", "As", "Al", "Al", "Al", "Al", "Al", "As", "As", "As", "Al", "As", "Al", "As", "Al", "As", "Al", "As", "Al", "As", "Al", "As", "Al", "As", "Al", "As", "Al", "As", "Al", "As", "Al", "As", "Al", "As", "Al", "As", "Al", "As", "Al", "As", "Al", "As", "Al", "As", "Al", "As", "Al", "As", "Al", "As", "Al", "As", "As", "As", "Al", "As", "Al", "Al", "Al", "Al", "As", "As", "As", "Al", "As", "As", "Al", "Al", "Al", "Pd", "Ga", "Pd", "Al", "Pd", "Pd", "Pd", "Pd", "Ga", "Pd", "Ga", "Pd", "Ga", "Ga", "Ga", "Ga", "Pd", "Pd", "Ga", "Ga", "Pd", "Pd", "Pd", "Pd", "Ga", "Ga", "Pd", "Pd", "Ga", "Ga", "Ga", "Ga", "Pd", "Pd", "Ga", "Ga", "Pd", "Pd", "Pd", "Pd", "Ga", "Ga", "Pd", "Pd", "Ga", "Ga"], "cartesian_positions_angstrom": [[1.426, 5.078, -17.957], [-2.62, 7.872, -17.88], [-0.142, 7.01, -17.331], [-5.712, 5.028, -17.189], [-1.712, 2.178, -17.179], [-4.14, 9.865, -17.162], [0.588, 1.32, -16.493], [-3.348, 4.055, -16.305], [-0.382, 4.211, -16.358], [-4.388, 6.963, -16.143], [-2.019, 6.107, -15.742], [1.967, 3.286, -15.663], [-2.022, 8.802, -15.544], [2.086, 5.772, -15.547], [-3.671, 10.641, -14.668], [-2.709, 2.172, -14.385], [-4.642, 4.979, -14.381], [-6.149, 6.986, -14.08], [0.136, 5.137, -14.115], [-1.084, 7.361, -13.766], [-3.983, 9.856, -12.218], [-2.09, 2.923, -12.07], [-5.962, 8.411, -12.024], [-3.986, 4.476, -12.014], [0.044, 4.126, -11.94], [-1.885, 8.622, -11.816], [2.0, 7.084, -10.119], [-4.035, 11.305, -10.163], [-6.049, 7.064, -10.007], [-1.963, 7.109, -9.93], [0.014, 5.667, -10.008], [-4.0, 5.768, -9.967], [-2.0, 2.812, -8.052], [-6.026, 8.516, -8.016], [-2.002, 8.56, -7.973], [-4.029, 9.951, -8.082], [-3.988, 4.259, -8.032], [-0.002, 4.243, -8.02], [-4.014, 5.676, -6.021], [-2.007, 7.095, -6.021], [-8.028, 5.676, -6.021], [-6.021, 7.095, -6.021], [0.0, 5.676, -6.021], [-2.007, 1.419, -6.021], [-2.007, 8.514, -4.014], [-4.014, 4.257, -4.014], [-6.021, 8.514, -4.014], [-4.014, 9.934, -4.014], [-2.007, 2.838, -4.014], [0.0, 4.257, -4.014], [-4.014, 5.676, -2.007], [-2.007, 7.095, -2.007], [0.0, 0.0, -2.007], [-6.021, 7.095, -2.007], [0.0, 5.676, -2.007], [-2.007, 1.419, -2.007], [-2.007, 8.514, 0.0], [-4.014, 4.257, 0.0], [-6.021, 8.514, 0.0], [-4.014, 9.934, 0.0], [-2.007, 2.838, 0.0], [0.0, 4.257, 0.0], [-4.014, 5.676, 2.007], [-2.007, 7.095, 2.007], [-8.028, 5.676, 2.007], [-6.021, 7.095, 2.007], [0.0, 5.676, 2.007], [-2.007, 1.419, 2.007], [-2.007, 8.514, 4.014], [-4.014, 4.257, 4.014], [2.007, 2.838, 4.014], [-4.014, 9.934, 4.014], [-2.007, 2.838, 4.014], [0.0, 4.257, 4.014], [-4.014, 5.676, 6.021], [-2.007, 7.095, 6.021], [-8.028, 5.676, 6.021], [-6.021, 7.095, 6.021], [0.0, 5.676, 6.021], [-2.007, 1.419, 6.021], [-0.005, 4.183, 7.95], [-4.035, 9.909, 7.985], [-1.968, 8.564, 7.989], [-3.998, 4.333, 8.141], [-6.021, 8.482, 8.05], [-2.06, 2.83, 8.056], [0.029, 5.708, 9.818], [-4.049, 11.418, 9.893], [-1.943, 7.126, 9.959], [-6.017, 7.1, 10.122], [1.954, 7.143, 10.136], [-3.973, 5.657, 10.326], [-3.85, 9.729, 11.731], [-0.189, 4.242, 11.758], [-1.534, 8.674, 11.874], [-2.374, 2.938, 12.236], [-6.286, 5.998, 12.395], [-4.005, 4.854, 12.752], [-1.661, 5.928, 13.004], [0.062, 2.181, 13.175], [-5.698, 8.891, 13.209], [-3.292, 7.857, 13.758], [0.678, 5.051, 13.938], [-0.287, 7.882, 13.94], [-4.233, 10.787, 14.077], [2.122, 6.96, 14.646], [-5.819, 6.726, 14.724], [-1.824, 9.805, 14.726], [-1.951, 3.826, 14.765], [-3.496, 5.838, 15.32], [0.456, 3.075, 15.517], [-4.495, 8.778, 15.844], [-0.532, 5.968, 15.884], [1.99, 5.085, 16.486], [-2.047, 7.924, 16.493], [-3.641, 3.068, 16.505], [-7.631, 5.942, 16.479], [-1.307, 2.23, 17.22], [-5.307, 5.078, 17.198], [-2.311, 5.076, 17.504], [-6.292, 7.896, 17.529], [0.13, 4.152, 18.228], [-3.886, 6.991, 18.183], [0.132, 6.723, 18.24], [-3.899, 9.574, 18.22], [2.516, 5.927, 18.867], [-1.523, 8.78, 18.865], [-2.503, 3.097, 19.304], [-6.534, 5.918, 19.315], [-0.043, 2.231, 19.966], [-4.072, 5.071, 19.928], [-1.626, 5.92, 19.947], [-5.645, 8.762, 19.976], [0.746, 5.056, 20.667], [-3.327, 7.9, 20.623], [-0.289, 7.919, 20.928], [-4.313, 10.752, 20.98], [2.137, 6.987, 21.717], [-1.88, 9.82, 21.704], [-1.862, 3.875, 21.671], [-5.907, 6.696, 21.714], [0.513, 3.076, 22.358], [-3.531, 5.892, 22.27]]}, "structure_relaxed_in_r2scan": {"lattice_angstrom": [[4.014, 5.676, 0.0], [-8.028, 5.676, 0.0], [-1.91, 0.9, 40.669]], "species": ["Ga", "Ga", "Pd", "Ga", "Ga", "Pd", "Pd", "Pd", "Pd", "Pd", "Al", "Ga", "Pd", "Pd", "Al", "As", "Al", "As", "Ga", "As", "As", "Al", "Al", "As", "As", "Al", "As", "Al", "As", "As", "Al", "Al", "Al", "Al", "Al", "As", "As", "As", "Al", "As", "Al", "As", "Al", "As", "Al", "As", "Al", "As", "Al", "As", "Al", "As", "Al", "As", "Al", "As", "Al", "As", "Al", "As", "Al", "As", "Al", "As", "Al", "As", "Al", "As", "Al", "As", "Al", "As", "Al", "As", "Al", "As", "Al", "As", "Al", "As", "As", "As", "Al", "As", "Al", "Al", "Al", "Al", "As", "As", "As", "Al", "As", "As", "Al", "Al", "Al", "Pd", "Ga", "Pd", "Al", "Pd", "Pd", "Pd", "Pd", "Ga", "Pd", "Ga", "Pd", "Ga", "Ga", "Ga", "Ga", "Pd", "Pd", "Ga", "Ga", "Pd", "Pd", "Pd", "Pd", "Ga", "Ga", "Pd", "Pd", "Ga", "Ga", "Ga", "Ga", "Pd", "Pd", "Ga", "Ga", "Pd", "Pd", "Pd", "Pd", "Ga", "Ga", "Pd", "Pd", "Ga", "Ga"], "cartesian_positions_angstrom": [[1.452, 5.088, -17.964], [-2.615, 7.872, -17.883], [-0.136, 7.015, -17.355], [-5.684, 4.993, -17.216], [-1.708, 2.165, -17.206], [-4.121, 9.851, -17.18], [0.58, 1.303, -16.492], [-3.308, 4.041, -16.209], [-0.384, 4.225, -16.378], [-4.389, 6.955, -16.162], [-2.007, 6.135, -15.754], [1.945, 3.274, -15.709], [-1.989, 8.8, -15.539], [2.084, 5.746, -15.532], [-3.651, 10.614, -14.682], [-2.69, 2.148, -14.349], [-4.656, 5.004, -14.363], [-6.15, 6.981, -14.092], [0.116, 5.137, -14.123], [-1.071, 7.352, -13.726], [-3.982, 9.867, -12.207], [-2.109, 2.928, -12.048], [-5.957, 8.416, -12.044], [-3.987, 4.496, -12.0], [0.04, 4.117, -11.946], [-1.886, 8.638, -11.812], [1.997, 7.079, -10.108], [-4.032, 11.299, -10.16], [-6.059, 7.077, -10.008], [-1.97, 7.111, -9.926], [0.005, 5.663, -10.021], [-4.012, 5.778, -9.962], [-2.004, 2.812, -8.056], [-6.03, 8.52, -8.022], [-2.002, 8.557, -7.977], [-4.027, 9.953, -8.07], [-3.991, 4.266, -8.026], [-0.006, 4.25, -8.02], [-4.014, 5.676, -6.021], [-2.007, 7.095, -6.021], [-8.028, 5.676, -6.021], [-6.021, 7.095, -6.021], [0.0, 5.676, -6.021], [-2.007, 1.419, -6.021], [-2.007, 8.514, -4.014], [-4.014, 4.257, -4.014], [-6.021, 8.514, -4.014], [-4.014, 9.934, -4.014], [-2.007, 2.838, -4.014], [0.0, 4.257, -4.014], [-4.014, 5.676, -2.007], [-2.007, 7.095, -2.007], [0.0, 0.0, -2.007], [-6.021, 7.095, -2.007], [0.0, 5.676, -2.007], [-2.007, 1.419, -2.007], [-2.007, 8.514, 0.0], [-4.014, 4.257, 0.0], [-6.021, 8.514, 0.0], [-4.014, 9.934, 0.0], [-2.007, 2.838, 0.0], [0.0, 4.257, 0.0], [-4.014, 5.676, 2.007], [-2.007, 7.095, 2.007], [-8.028, 5.676, 2.007], [-6.021, 7.095, 2.007], [0.0, 5.676, 2.007], [-2.007, 1.419, 2.007], [-2.007, 8.514, 4.014], [-4.014, 4.257, 4.014], [2.007, 2.838, 4.014], [-4.014, 9.934, 4.014], [-2.007, 2.838, 4.014], [0.0, 4.257, 4.014], [-4.014, 5.676, 6.021], [-2.007, 7.095, 6.021], [-8.028, 5.676, 6.021], [-6.021, 7.095, 6.021], [0.0, 5.676, 6.021], [-2.007, 1.419, 6.021], [-0.019, 4.187, 7.947], [-4.051, 9.902, 7.974], [-1.976, 8.566, 7.994], [-4.0, 4.333, 8.123], [-6.039, 8.483, 8.049], [-2.071, 2.826, 8.059], [-0.006, 5.722, 9.806], [-4.077, 11.394, 9.892], [-1.971, 7.145, 9.966], [-6.05, 7.053, 10.063], [1.935, 7.137, 10.132], [-4.01, 5.653, 10.317], [-3.855, 9.689, 11.703], [-0.264, 4.235, 11.744], [-1.54, 8.697, 11.878], [-2.395, 2.919, 12.238], [-6.306, 6.018, 12.385], [-4.021, 4.86, 12.729], [-1.669, 5.905, 13.083], [0.1, 2.239, 13.197], [-5.659, 8.905, 13.257], [-3.264, 7.865, 13.771], [0.694, 5.075, 13.92], [-0.277, 7.884, 13.939], [-4.227, 10.825, 14.04], [2.157, 6.967, 14.669], [-5.792, 6.716, 14.718], [-1.815, 9.811, 14.744], [-1.946, 3.824, 14.777], [-3.486, 5.843, 15.326], [0.473, 3.089, 15.536], [-4.472, 8.765, 15.851], [-0.516, 5.948, 15.902], [2.036, 5.066, 16.457], [-2.024, 7.923, 16.491], [-3.649, 3.083, 16.543], [-7.622, 5.952, 16.465], [-1.328, 2.244, 17.237], [-5.316, 5.107, 17.215], [-2.311, 5.086, 17.499], [-6.305, 7.901, 17.529], [0.144, 4.153, 18.246], [-3.885, 6.99, 18.216], [0.142, 6.692, 18.252], [-3.879, 9.546, 18.207], [2.529, 5.912, 18.839], [-1.509, 8.785, 18.857], [-2.484, 3.088, 19.343], [-6.518, 5.926, 19.327], [-0.014, 2.241, 19.984], [-4.023, 5.062, 19.935], [-1.612, 5.921, 19.979], [-5.641, 8.775, 19.97], [0.747, 5.08, 20.696], [-3.343, 7.932, 20.653], [-0.308, 7.937, 20.925], [-4.317, 10.772, 20.949], [2.149, 6.99, 21.722], [-1.87, 9.834, 21.706], [-1.82, 3.851, 21.717], [-5.888, 6.67, 21.723], [0.557, 3.062, 22.353], [-3.502, 5.918, 22.26]]}}, {"contact_face": "(110)", "contact_strains_percent": [0.2, 0.2], "area_angstrom2": 68.4, "formula": "Al42As39Ga28Pd33", "electron_barrier_eV": 1.0, "hole_barrier_eV": 0.99, "interface_energy_J_per_m2": 1.02, "rough_electron_barriers_at_the_semiconductors_upper_and_lower_faces_from_the_field_in_its_middle_eV": [1.08, 0.93], "k_mesh": [4, 4, 1], "largest_force_eV_per_angstrom": 0.077, "relaxation_settled": true, "thickest_mixed_layer_angstrom": 1.0, "contact_atoms": 61, "contact_atoms_over_3.6_angstrom_from_the_semiconductors": 34, "structure_from_the_learned_potential": {"lattice_angstrom": [[4.014, 5.676, 0.0], [-8.028, 5.676, 0.0], [-0.037, 4.194, 39.695]], "species": ["Ga", "Ga", "Ga", "Ga", "Pd", "Ga", "Pd", "Ga", "Pd", "Pd", "Pd", "Pd", "Al", "Pd", "Pd", "Ga", "Ga", "Al", "Al", "Al", "As", "As", "Al", "As", "As", "As", "As", "Al", "Al", "Al", "Al", "Al", "Al", "As", "As", "As", "Al", "As", "Al", "As", "Al", "As", "Al", "As", "Al", "As", "Al", "As", "Al", "As", "Al", "As", "Al", "As", "Al", "As", "Al", "As", "Al", "As", "Al", "As", "Al", "As", "Al", "As", "Al", "As", "Al", "As", "Al", "As", "Al", "As", "Al", "As", "Al", "As", "As", "As", "As", "Al", "Al", "Al", "Al", "Al", "Al", "As", "As", "As", "As", "As", "As", "Pd", "Al", "Al", "Al", "Al", "Pd", "Ga", "Pd", "Ga", "Pd", "Pd", "Pd", "Pd", "Pd", "Ga", "Pd", "Ga", "Ga", "Ga", "Ga", "Ga", "Pd", "Pd", "Ga", "Ga", "Pd", "Pd", "Pd", "Pd", "Ga", "Ga", "Pd", "Pd", "Ga", "Ga", "Ga", "Ga", "Pd", "Pd", "Ga", "Ga", "Pd", "Pd", "Pd", "Pd", "Ga", "Ga", "Pd", "Pd"], "cartesian_positions_angstrom": [[-4.217, 3.756, -16.795], [-0.182, 0.928, -16.734], [0.864, 6.526, -16.434], [-3.196, 9.46, -16.262], [-1.622, 7.456, -15.822], [-4.063, 6.532, -15.685], [2.396, 4.571, -15.63], [-0.05, 3.684, -15.616], [-2.389, 4.613, -15.137], [-6.396, 7.419, -14.83], [-1.452, 1.787, -14.651], [-5.43, 4.578, -14.554], [0.217, 8.332, -14.249], [0.172, 5.824, -14.09], [-3.812, 8.413, -13.896], [-3.88, 11.326, -13.863], [-2.111, 6.506, -13.466], [1.772, 3.771, -13.305], [-5.239, 6.622, -12.758], [-1.851, 2.699, -12.322], [-4.202, 4.27, -12.104], [-0.174, 4.428, -12.006], [-2.281, 8.61, -11.845], [-4.32, 10.034, -11.823], [-5.997, 7.094, -10.26], [1.982, 7.192, -10.11], [-2.062, 7.061, -9.952], [0.014, 5.733, -9.985], [-4.071, 5.636, -9.931], [-4.028, 11.481, -9.905], [-5.999, 8.491, -8.111], [-1.988, 2.845, -8.034], [-2.038, 8.513, -7.986], [0.026, 4.249, -8.035], [-4.024, 9.942, -8.01], [-4.023, 4.202, -7.987], [-4.014, 5.676, -6.021], [-2.007, 7.095, -6.021], [-8.028, 5.676, -6.021], [-6.021, 7.095, -6.021], [0.0, 5.676, -6.021], [-2.007, 1.419, -6.021], [-2.007, 8.514, -4.014], [-4.014, 4.257, -4.014], [-6.021, 8.514, -4.014], [-4.014, 9.934, -4.014], [-2.007, 2.838, -4.014], [0.0, 4.257, -4.014], [-4.014, 5.676, -2.007], [-2.007, 7.095, -2.007], [0.0, 0.0, -2.007], [-6.021, 7.095, -2.007], [0.0, 5.676, -2.007], [-2.007, 1.419, -2.007], [-2.007, 8.514, 0.0], [-4.014, 4.257, 0.0], [-6.021, 8.514, 0.0], [-4.014, 9.934, 0.0], [-2.007, 2.838, 0.0], [0.0, 4.257, 0.0], [-4.014, 5.676, 2.007], [-2.007, 7.095, 2.007], [-8.028, 5.676, 2.007], [-6.021, 7.095, 2.007], [0.0, 5.676, 2.007], [-2.007, 1.419, 2.007], [-2.007, 8.514, 4.014], [-4.014, 4.257, 4.014], [2.007, 2.838, 4.014], [-4.014, 9.934, 4.014], [-2.007, 2.838, 4.014], [0.0, 4.257, 4.014], [-4.014, 5.676, 6.021], [-2.007, 7.095, 6.021], [-8.028, 5.676, 6.021], [-6.021, 7.095, 6.021], [0.0, 5.676, 6.021], [-2.007, 1.419, 6.021], [-4.027, 9.878, 7.949], [-0.011, 4.227, 7.999], [-4.02, 4.275, 8.053], [-2.027, 2.842, 8.036], [-6.048, 8.489, 8.035], [-1.994, 8.494, 8.095], [-3.997, 11.328, 9.912], [-0.039, 5.657, 9.96], [-3.988, 5.76, 10.012], [1.984, 7.096, 10.063], [-6.023, 7.137, 10.1], [-1.958, 7.135, 10.211], [-4.327, 9.394, 11.425], [-0.235, 4.219, 11.97], [-4.157, 4.36, 12.06], [0.297, 1.65, 12.04], [-2.222, 2.314, 12.439], [-6.481, 5.119, 12.568], [-1.476, 7.874, 12.684], [2.639, 5.217, 13.044], [0.353, 6.124, 13.574], [-2.052, 5.098, 13.64], [-3.67, 8.778, 13.744], [-6.048, 7.876, 13.809], [-4.429, 5.868, 14.249], [-0.426, 3.117, 14.408], [-3.42, 3.097, 14.586], [-7.504, 5.961, 14.714], [-1.812, 7.143, 15.232], [-1.85, 9.702, 15.346], [2.163, 4.309, 15.391], [2.144, 6.886, 15.381], [-0.208, 5.12, 16.003], [-4.197, 7.858, 16.05], [-3.221, 5.075, 16.394], [0.785, 2.279, 16.497], [-1.679, 3.116, 17.11], [-5.675, 5.937, 17.067], [-4.102, 10.758, 17.138], [-0.096, 7.923, 17.058], [1.584, 5.953, 17.829], [-2.414, 8.781, 17.797], [-5.431, 8.782, 18.123], [-1.439, 5.953, 18.067], [0.16, 4.036, 18.827], [-3.839, 6.864, 18.796], [0.169, 1.46, 18.843], [-3.846, 4.286, 18.796], [-2.207, 2.252, 19.472], [-6.237, 5.092, 19.448], [2.791, 5.092, 19.924], [-1.204, 7.911, 19.879], [0.335, 5.949, 20.552], [-3.687, 8.788, 20.543], [-6.12, 7.945, 20.588], [-2.084, 5.066, 20.525], [-0.418, 3.122, 21.302], [-4.425, 5.966, 21.191], [-7.454, 5.957, 21.554], [-3.421, 3.082, 21.558], [2.18, 6.872, 22.317], [-1.807, 9.702, 22.17], [2.161, 4.322, 22.327], [-1.832, 7.111, 22.248]]}, "structure_relaxed_in_r2scan": {"lattice_angstrom": [[4.014, 5.676, 0.0], [-8.028, 5.676, 0.0], [-0.051, 4.184, 39.703]], "species": ["Ga", "Ga", "Ga", "Ga", "Pd", "Ga", "Pd", "Ga", "Pd", "Pd", "Pd", "Pd", "Al", "Pd", "Pd", "Ga", "Ga", "Al", "Al", "Al", "As", "As", "Al", "As", "As", "As", "As", "Al", "Al", "Al", "Al", "Al", "Al", "As", "As", "As", "Al", "As", "Al", "As", "Al", "As", "Al", "As", "Al", "As", "Al", "As", "Al", "As", "Al", "As", "Al", "As", "Al", "As", "Al", "As", "Al", "As", "Al", "As", "Al", "As", "Al", "As", "Al", "As", "Al", "As", "Al", "As", "Al", "As", "Al", "As", "Al", "As", "As", "As", "As", "Al", "Al", "Al", "Al", "Al", "Al", "As", "As", "As", "As", "As", "As", "Pd", "Al", "Al", "Al", "Al", "Pd", "Ga", "Pd", "Ga", "Pd", "Pd", "Pd", "Pd", "Pd", "Ga", "Pd", "Ga", "Ga", "Ga", "Ga", "Ga", "Pd", "Pd", "Ga", "Ga", "Pd", "Pd", "Pd", "Pd", "Ga", "Ga", "Pd", "Pd", "Ga", "Ga", "Ga", "Ga", "Pd", "Pd", "Ga", "Ga", "Pd", "Pd", "Pd", "Pd", "Ga", "Ga", "Pd", "Pd"], "cartesian_positions_angstrom": [[-4.209, 3.773, -16.825], [-0.184, 0.923, -16.732], [0.884, 6.531, -16.419], [-3.203, 9.468, -16.24], [-1.623, 7.488, -15.838], [-4.071, 6.565, -15.705], [2.383, 4.574, -15.603], [-0.03, 3.681, -15.65], [-2.366, 4.62, -15.114], [-6.417, 7.388, -14.816], [-1.435, 1.797, -14.639], [-5.364, 4.573, -14.596], [0.248, 8.327, -14.296], [0.179, 5.83, -14.075], [-3.834, 8.424, -13.886], [-3.908, 11.314, -13.835], [-2.104, 6.573, -13.533], [1.752, 3.727, -13.29], [-5.253, 6.59, -12.781], [-1.896, 2.701, -12.313], [-4.239, 4.231, -12.081], [-0.179, 4.392, -11.998], [-2.298, 8.574, -11.82], [-4.332, 9.996, -11.792], [-5.975, 7.104, -10.235], [1.983, 7.19, -10.1], [-2.071, 7.045, -9.928], [0.013, 5.725, -9.996], [-4.08, 5.622, -9.932], [-4.009, 11.49, -9.928], [-5.997, 8.494, -8.116], [-1.991, 2.844, -8.041], [-2.046, 8.518, -7.99], [0.025, 4.252, -8.029], [-4.026, 9.957, -8.013], [-4.025, 4.199, -7.976], [-4.014, 5.676, -6.021], [-2.007, 7.095, -6.021], [-8.028, 5.676, -6.021], [-6.021, 7.095, -6.021], [0.0, 5.676, -6.021], [-2.007, 1.419, -6.021], [-2.007, 8.514, -4.014], [-4.014, 4.257, -4.014], [-6.021, 8.514, -4.014], [-4.014, 9.934, -4.014], [-2.007, 2.838, -4.014], [0.0, 4.257, -4.014], [-4.014, 5.676, -2.007], [-2.007, 7.095, -2.007], [0.0, 0.0, -2.007], [-6.021, 7.095, -2.007], [0.0, 5.676, -2.007], [-2.007, 1.419, -2.007], [-2.007, 8.514, 0.0], [-4.014, 4.257, 0.0], [-6.021, 8.514, 0.0], [-4.014, 9.934, 0.0], [-2.007, 2.838, 0.0], [0.0, 4.257, 0.0], [-4.014, 5.676, 2.007], [-2.007, 7.095, 2.007], [-8.028, 5.676, 2.007], [-6.021, 7.095, 2.007], [0.0, 5.676, 2.007], [-2.007, 1.419, 2.007], [-2.007, 8.514, 4.014], [-4.014, 4.257, 4.014], [2.007, 2.838, 4.014], [-4.014, 9.934, 4.014], [-2.007, 2.838, 4.014], [0.0, 4.257, 4.014], [-4.014, 5.676, 6.021], [-2.007, 7.095, 6.021], [-8.028, 5.676, 6.021], [-6.021, 7.095, 6.021], [0.0, 5.676, 6.021], [-2.007, 1.419, 6.021], [-4.016, 9.89, 7.953], [-0.005, 4.231, 7.987], [-4.01, 4.274, 8.049], [-2.02, 2.844, 8.035], [-6.036, 8.496, 8.035], [-1.99, 8.498, 8.102], [-3.987, 11.326, 9.919], [-0.039, 5.657, 9.952], [-3.977, 5.763, 10.016], [1.986, 7.081, 10.036], [-6.022, 7.115, 10.056], [-1.955, 7.148, 10.205], [-4.352, 9.399, 11.407], [-0.31, 4.209, 11.934], [-4.187, 4.352, 12.068], [0.337, 1.658, 12.038], [-2.196, 2.314, 12.407], [-6.504, 5.117, 12.551], [-1.475, 7.871, 12.703], [2.676, 5.24, 13.078], [0.376, 6.113, 13.556], [-2.004, 5.088, 13.662], [-3.671, 8.795, 13.747], [-6.021, 7.852, 13.831], [-4.393, 5.848, 14.249], [-0.402, 3.066, 14.43], [-3.417, 3.1, 14.52], [-7.481, 5.955, 14.707], [-1.815, 7.168, 15.222], [-1.842, 9.708, 15.362], [2.143, 4.319, 15.397], [2.121, 6.882, 15.37], [-0.22, 5.12, 15.988], [-4.185, 7.852, 16.038], [-3.244, 5.068, 16.414], [0.773, 2.274, 16.531], [-1.715, 3.107, 17.101], [-5.7, 5.941, 17.058], [-4.098, 10.748, 17.127], [-0.102, 7.924, 17.053], [1.604, 5.946, 17.837], [-2.398, 8.763, 17.821], [-5.396, 8.763, 18.092], [-1.439, 5.942, 18.032], [0.161, 4.049, 18.819], [-3.852, 6.864, 18.817], [0.157, 1.5, 18.863], [-3.879, 4.309, 18.8], [-2.213, 2.238, 19.469], [-6.252, 5.103, 19.43], [2.783, 5.085, 19.925], [-1.225, 7.899, 19.902], [0.276, 5.94, 20.545], [-3.709, 8.786, 20.556], [-6.125, 7.955, 20.587], [-2.099, 5.054, 20.511], [-0.414, 3.108, 21.356], [-4.401, 5.939, 21.221], [-7.434, 5.946, 21.533], [-3.418, 3.072, 21.54], [2.168, 6.872, 22.322], [-1.808, 9.709, 22.173], [2.149, 4.35, 22.325], [-1.85, 7.136, 22.274]]}}], "notes_on_the_results": {"notes": ["in 1 of its 2 cells the two crystals have mixed, so the interface isn't abrupt: the barrier there is that of the mixed layer found, and not of the contact's own crystal and face, and the interface energy includes the heat of that reaction, as far as this thin cell and short search let it go", "the search could add or remove atoms at the chemical potentials given, as if from a reservoir, and the interface energy includes what that gained; had the two crystals been their only source, with pure elements left over, the same cells would give 1.56 J/m², or less if those elements reacted in turn"]}, "run_times": ["structure search with the learned potential PET-MAD, 2 runs (142 to 143 atoms): 671 to 677 s each on 16 vCPUs (AMD EPYC).", "r²SCAN relaxation in our DFT code, 2 runs (142 to 143 atoms): 170 to 175 s each on 16 vCPUs (AMD EPYC).", "r²SCAN single point in our DFT code (143 atoms): 894 s on 16 vCPUs (AMD EPYC).", "r²SCAN single point in our DFT code (142 atoms): 331 s on 16 vCPUs (Intel Xeon)."]}